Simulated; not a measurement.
{"formula": "SrHfO3", "space_group": "Pnma", "property": "doping limits", "method": {"name": "r²SCAN supercells of the charged native defects, at one k-point, corrected for their size, and set against HSE06's band edges, with the energies of some that come near setting a limit from a larger supercell of 200 atoms", "program": "VASP 6.6.1, with our DFT code for the band edges and the permittivity, and pydefect 0.10.1 for the correction", "known_error": "Where two crystals' limits differed by 0.75 eV or more, the one with the lower value had reached the higher measured carrier density in 26 of 26 p-type pairs, mostly against three oxides, and 36 of 47 n-type ones, and in wide gaps the limits can be too hopeful by 0.7 eV or more."}, "notes": ["The limits are from vacancies of Sr, Hf and O; interstitial Sr, Hf and O; the antisites O on Sr, O on Hf, Sr on O, Hf on O, Hf on Sr and Sr on Hf. Net charges are in brackets, with any spin. With its electrons paired, each is taken at its usual charges, or, if it has none, at growing charges of both signs, up to one that is too great for it, and beyond 4 only as far as its ions' full charges lead. Unpaired electrons are tried where one of those states has a level for them. A listed state needn't be the defect's stable one anywhere in the gap, and at a high charge may include carriers that the host traps beside it. The supercell has 80 atoms, and its images lie 11.5 Å apart. There, at one mean-value k-point, away from Γ, VASP relaxed 95 defect structures with PBEsol, and then, with r²SCAN, each defect's best at each charge that it held. A relaxation stops, often at its first step in the second functional, once it is predicted to gain under 4 meV more in the first or 8 meV in the second, and that gain is counted. One that runs out of steps may have up to 50 meV left. The size correction (after Kumagai and Oba) uses a static permittivity of 27 to 31 by axis.", "A limit is the Fermi level at which the first of these native defects costs nothing, and says nothing of whether a dopant dissolves or is shallow.", "The remaining notes are on the crystal's structure and ground state.", "The gap in r²SCAN is typically 20 to 30% too narrow, by our tests.", "With spin–orbit coupling a gap in r²SCAN is usually too narrow, so it needn't be nearer the real one than the gap without."], "structure": {"cell": {"a": 5.798, "b": 8.164, "c": 5.768}, "sites": [["Sr", "4c", 0.0264, 0.25, 0.4943], ["Hf", "4a", 0, 0, 0], ["O", "4c", 0.4849, 0.25, 0.5694], ["O", "8d", 0.2176, 0.5365, 0.7175]], "relaxed_in": "r²SCAN", "starting_structure": "a calculated one from the Materials Project"}, "values": {"host_band_gap_eV": 5.86, "p_type_limit_above_valence_band_eV": 0.97, "n_type_limit_below_conduction_band_eV": 0.08, "growth_for_these_limits": "the best for each doping"}, "ground_state": {"method": "r²SCAN", "program": "our DFT code", "energy_above_hull_meV_per_atom": 0, "magnetic_order": "none"}, "notes_on_the_results": {"notes": ["Aligned by the mean electrostatic potential, HSE06's valence-band top lies 0.72 eV below r²SCAN's, and its conduction-band bottom 0.36 eV above r²SCAN's, whose gap is 4.77 eV with the supercell's settings. These values leave out spin–orbit coupling, which narrows the ground state's gap by 0.11 eV. HSE06 can make a gap this wide too narrow, and both limits too hopeful. In our tests the limits were up to 0.7 eV too hopeful in main-group oxides and nitrides, and the gaps fell shortest in salts, while those of titanates and a tantalate were about right. The chemical potentials are bounded by the crystal's competing phases, calculated in our DFT code with r²SCAN at 0 K, and by O₂ at 1000 K and 1 bar, with free energies from CODATA and the NIST-JANAF tables. Any lower form of its own formula is ignored.", "With r²SCAN, VASP also relaxed the defects that come within 0.2 eV of setting a limit in a larger supercell, of 200 atoms whose images lie 15.3 Å apart, and corrected them likewise. That changed their energies by −0.11 eV for the O vacancy (2+), −0.08 eV for the Sr vacancy (2−) and −0.10 eV for the Hf vacancy (4−). The results include those changes, while the structures and the other defects' energies are the first cell's. The first cell alone gave a p-type limit of 0.92 eV and an n-type limit of 0.04 eV. In our tests, doubling the cell once more moved such defects' pinning levels by 0.03 eV on average, either way, and by 0.16 at most.", "p-type limit: 0.97 eV, counted from the valence-band top into the gap. With the Fermi level there, the O vacancy (2+) costs nothing. This is in the growth that favours p-type doping most, with chemical potentials, counted from the elements at 0 K, of −4.85 eV for Sr, −10.11 eV for Hf and −1.10 eV for O, in equilibrium with O₂ gas at 1000 K and 1 bar and solid SrO from the Materials Project.", "In that growth, with the Fermi level at the valence-band top, the formation energies, in the order in which the donors would pin it, are −1.94 eV for the O vacancy (2+), −0.63 eV for Hf on Sr (2+), −0.95 eV for interstitial Hf (4+), −1.13 eV for Hf on O (6+), 0.00 eV for Sr on O (4+), 1.27 eV for Hf on O (5+, spin 1/2), 1.46 eV for interstitial Sr (2+), 4.26 eV for Hf on O (4+), 3.25 eV for Sr on O (3+, spin 1/2), 3.65 eV for interstitial Hf (3+, spin 1/2), 1.59 eV for the O vacancy (+, spin 1/2), 8.60 eV for Hf on O (3+, spin 1/2), 6.30 eV for O on Hf (2+, spin 1), 7.31 eV for Sr on O (2+), 13.01 eV for Hf on O (2+, spin 1), 6.55 eV for O on Sr (+, spin 1/2), 7.39 eV for O on Hf (+, spin 1/2) and 18.03 eV for Hf on O (+, spin 1/2). Around the O vacancy (2+), its 2 nearest Hf (at first 2.08 Å away) move about 0.2 Å outwards, and its nearest Sr (at first 2.53 Å away) moves about 0.15 Å outwards.", "n-type limit: 0.08 eV, counted from the conduction-band bottom into the gap. With the Fermi level there, the Sr vacancy (2−) costs nothing. By HSE06's edges that is too near the edge to tell whether n-type doping is hindered. This is in the growth that favours n-type doping most, with chemical potentials, counted from the elements at 0 K, of 0.00 eV for Sr, 0.00 eV for Hf and −6.09 eV for O, in equilibrium with elemental Hf and elemental Sr.", "In that growth, with the Fermi level at the conduction-band bottom, the formation energies, in the order in which the acceptors would pin it, are −0.16 eV for the Sr vacancy (2−), 0.33 eV for the Hf vacancy (4−), 0.40 eV for Sr on Hf (2−), 2.05 eV for O on Hf (6−), 1.56 eV for O on Sr (4−), 1.00 eV for interstitial O (2−), 4.89 eV for O on Hf (5−, spin 1/2), 4.23 eV for O on Sr (3−, spin 1/2), 4.93 eV for the Hf vacancy (3−, spin 1/2), 7.56 eV for O on Hf (4−), 7.81 eV for Hf on O (4−), 9.58 eV for Sr on O (4−), 7.28 eV for Hf on O (3−, spin 1/2), 9.06 eV for Sr on O (3−, spin 1/2), 6.94 eV for O on Sr (2−), 7.24 eV for Hf on O (2−, spin 1), 11.51 eV for O on Hf (3−, spin 1/2), 4.17 eV for interstitial O (−, spin 1/2), 8.71 eV for Sr on O (2−), 5.85 eV for Sr on Hf (−, spin 1/2), 15.09 eV for O on Hf (2−), 7.59 eV for Hf on O (−, spin 1/2) and 19.38 eV for O on Hf (−, spin 1/2). Where a defect costs more at a greater charge, by these energies it never takes that charge with the Fermi level in the gap. Around the Sr vacancy (2−), its 8 nearest O (at first 2.53 to 2.89 Å away) move about 0.15 Å outwards.", "Interstitial Sr (3+), O on Sr (2+), O on Hf (4+) and O on Hf (3+) are left out, since each doesn't hold that charge here, and takes electrons from the valence band or from distant atoms. Sr on O (−) is left out, since it doesn't hold that charge here, and gives electrons to the conduction band or to distant atoms. Whether a defect holds a charge was tested only in PBEsol or r²SCAN, so a state that is left out might be held with the Fermi level between r²SCAN's band edge and HSE06's. The n-type limit lies beyond r²SCAN's own band edge, so such a state could pin the Fermi level sooner. One of the runs for O on Hf (6−) gave no usable energy, so a cheaper form may have been missed. A hole or an electron in a wide orbital that is made of a band's own states is taken to move with that band's edge from r²SCAN to HSE06. The formation energies above include that change, which is 0.72 eV for O on Sr (+, spin 1/2), 0.73 eV for Sr on O (4−), 0.36 eV for Sr on O (3−, spin 1/2) and 0.72 eV for Sr on Hf (−, spin 1/2)."]}, "run_times": {"this_property": ["Our DFT code, r²SCAN single point (20 atoms, 36 k-points): 7 s on 4 vCPUs (AMD EPYC 9R45).", "Our DFT code, HSE06 single point with band energies (20 atoms, 24 k-points, bands at 5 k-points): 2.0 min on 16 vCPUs (AMD EPYC).", "Our DFT code, r²SCAN single point with band energies (20 atoms, 64 k-points, bands at 4 k-points): 17 s on 4 vCPUs (AMD EPYC).", "Our DFT code, r²SCAN DFPT Γ-point phonons, permittivity and Born charges with their ground state (20 atoms, 36 k-points, further k-points of its own for the field's response): 66 s on 16 vCPUs (AMD EPYC).", "pydefect, finite-size charge corrections, 144 runs: 1 to 4 s each on 4 vCPUs, summing to 5.5 min.", "Its runs, timed or not, include those on the perfect crystal, and any on an element, but not those behind its hull of competing phases."]}}